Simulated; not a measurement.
{"formula": "Cr2MoO6", "space_group": "P4_2/mnm", "property": "lattice thermal conductivity", "of": {"temperature_K": 600}, "method": {"name": "the phonons' Boltzmann equation with three-phonon, four-phonon and isotope scattering but none by spins, and wave-like tunnelling between branches, on forces from r²SCAN+U", "program": "The DFT code, phono3py 4.13 and FourPhonon 1.3, with our own scripts for the force constants", "known_error": "In our test of r²SCAN near 300 K on 44 crystals that are bonded in three dimensions, it lay typically 13% above single crystals' measured values and 50% above polycrystals', and one in ten was off by a factor of 2. None of those was a metal or a magnet, or held hydrogen."}, "notes": ["Cr and Mo are ordered here on sites with like surroundings, over which a real sample may mix them at random. The conductivity is the ordered model's. Scattering by disorder is left out, so the disordered alloy's may be several times lower, above all where it mixes unlike masses.", "The conductivity is a mean over directions, for the perfect lattice as it is at 0 K, whether or not that survives to this temperature.", "The force constants were fitted to the forces in 66 randomly displaced supercells, with Born charges found by perturbation theory with PBEsol+U, on the crystal as relaxed in that, with a U of 2.8 eV on Cr and 4.38 eV on Mo.", "The forces are those of the antiferromagnetic state that was calculated, at 0 K. Heat that the spins carry is left out, and so is their scattering of phonons. That scattering would lower the lattice's part, above all where the spins are disordered. In our test at 300 K, MnF₂, MnO and MnTe, and NiO and Fe₂O₃ with a U, came out at 0.7 to 1.4 times their measured conductivities, but Cr₂O₃ at 3.4 times.", "The strongest bonds set the cubic forces' share, which says little of a loosely held atom.", "The carriers' medians are weighted by the heat that each mode carries, and that of the free path needn't be the product of the other two. These medians follow whichever modes still carry the heat, so more scattering can raise them.", "Branches are counted from the lowest at each wavevector.", "The phonons' mesh has 405 wavevectors, and a listed mode's share of the heat is that of all its equivalent wavevectors together. The modes nearest Γ also stand for the longer waves that the mesh misses, so their shares, and those of the lowest frequencies, depend on the mesh.", "Tunnelling between branches is in the conductivity, and is left out of the shares of the heat and of the medians.", "An element's sites are numbered in the order in which the structure lists them.", "The heat capacity and the diffusivity too are the vibrations' alone.", "Wavevectors q are in the reciprocal axes of the conventional cell.", "The remaining notes are on the crystal's structure and ground state.", "In our tests on oxides, the gap in r²SCAN with a U missed measured ones by 0.5 eV on average, and was about as often too wide as too narrow.", "r²SCAN+U can choose the wrong magnetic order, or give one to a crystal that really has none."], "values": {"conductivity_W_per_m_K": 10, "conductivity_by_axis_W_per_m_K": {"a": 9.8, "b": 9.8, "c": 11}, "isotopically_pure_conductivity_W_per_m_K": 10, "conductivity_in_100_nm_grains_W_per_m_K": 7.2, "conductivity_by_axis_within_one_100_nm_grain_W_per_m_K": {"a": 7.2, "b": 7.2, "c": 7.4}, "frequency_below_which_heat_is_carried_in_100_nm_grains_cm-1": {"50%": 126, "90%": 309}, "percent_of_heat_by_the_lowest_three_branches_in_100_nm_grains": 53, "lattice_thermal_diffusivity_mm2_per_s": 2.8, "isochoric_heat_capacity_MJ_per_m3_K": 3.66, "heat_carriers": {"median_free_path_nm": 28, "median_speed_km_per_s": 4.2, "median_lifetime_ps": 5.5, "percent_of_heat_capacity_that_carries_half_the_heat": 0.84}, "frequency_below_which_heat_is_carried_cm-1": {"50%": 97, "90%": 271}, "percent_of_heat_by_frequency_cm-1": {"0 to 50": 18, "50 to 100": 33, "100 to 150": 21, "150 to 200": 11, "200 to 250": 5, "250 to 300": 5, "300 to 350": 3, "over 350": 4}, "percent_of_heat_by_branch": {"1": 32, "2": 17, "3": 17, "4": 5, "5": 7, "6": 2, "7 to 54": 20}, "modes_that_carry_the_most_heat": [{"branch": 3, "at": "q = (1/9, 0, 1/5)", "equivalent_wavevectors": 8, "frequency_cm-1": 92, "speed_km_per_s": 8.2, "lifetime_ps": 8.2, "percent_of_heat": 4.1}, {"branch": 1, "at": "q = (1/9, 0, 0)", "equivalent_wavevectors": 4, "frequency_cm-1": 38, "speed_km_per_s": 4.6, "lifetime_ps": 43, "percent_of_heat": 4.0}, {"branch": 1, "at": "q = (1/9, 0, 1/5)", "equivalent_wavevectors": 8, "frequency_cm-1": 48, "speed_km_per_s": 4.2, "lifetime_ps": 30, "percent_of_heat": 4.0}, {"branch": 3, "at": "q = (1/9, 0, 0)", "equivalent_wavevectors": 4, "frequency_cm-1": 60, "speed_km_per_s": 7.2, "lifetime_ps": 15, "percent_of_heat": 3.6}, {"branch": 3, "at": "q = (0, 0, 1/5)", "equivalent_wavevectors": 2, "frequency_cm-1": 68, "speed_km_per_s": 8.9, "lifetime_ps": 22, "percent_of_heat": 3.5}, {"branch": 1, "at": "q = (1/9, 1/9, 1/5)", "equivalent_wavevectors": 8, "frequency_cm-1": 49, "speed_km_per_s": 3.9, "lifetime_ps": 29, "percent_of_heat": 3.0}, {"branch": 1, "at": "q = (1/9, 1/9, 0)", "equivalent_wavevectors": 4, "frequency_cm-1": 33, "speed_km_per_s": 3.1, "lifetime_ps": 68, "percent_of_heat": 2.5}, {"branch": 1, "at": "q = (2/9, 1/9, 0)", "equivalent_wavevectors": 8, "frequency_cm-1": 73, "speed_km_per_s": 6.8, "lifetime_ps": 8.8, "percent_of_heat": 2.3}], "heat_capacity_weighted_anharmonic_linewidth_percent_of_frequency": 2.6, "cubic_forces_at_classical_thermal_displacements_percent_of_harmonic": 20, "four_phonon_percent_of_heat_carrying_phonons_scattering": 6, "tunnelling_percent_of_conductivity": 7}, "structure": {"cell": {"a": 4.582, "c": 8.852}, "sites": [["Cr", "4e", 0, 0, 0.3351], ["Mo", "2a", 0, 0, 0], ["O", "4f", 0.3001, 0.3001, 0], ["O", "8j", 0.3045, 0.3045, 0.3397]], "relaxed_in": "r²SCAN+U (U = 1 eV on Cr and 2.7 eV on Mo)", "starting_structure": "a guess, made by putting other elements into another crystal's structure, and relaxing or resizing it with learned potentials"}, "ground_state": {"method": "r²SCAN+U", "program": "dft", "energy_above_hull_meV_per_atom": 12, "magnetic_order": "antiferromagnetic"}, "notes_on_the_results": {"notes": ["The conductivity would be 6% higher without four-phonon scattering, and 1% higher in the relaxation-time approximation.", "Our own correction for the longest sound waves, which phono3py's mesh samples poorly, gives 13% of the conductivity.", "The grains' walls are taken to scatter every phonon. The conductivity in grains includes 0.76 W/(m K) of tunnelling, which was calculated again with the walls' scattering added to the modes' widths. The values by axis within one grain include tunnelling.", "Tunnelling isn't calculated again for the mean values without four-phonon scattering and with one isotope of each element, but is held at 0.76 W/(m K).", "By the fitted force constants, the lowest optical mode at Γ is 109 cm⁻¹, moving the atoms mostly perpendicular to c, with 65% of its kinetic energy on Mo, 25% on Cr and 10% on O; and the lowest mode of the waves that double the cell, at Z, is 80 cm⁻¹, moving the atoms mostly perpendicular to c, with 47% of its kinetic energy on Mo, 31% on Cr and 22% on O (13% on O2). A mode can be low because its atoms are heavy, so these shares needn't show which atom is held most loosely.", "A separate calculation of its harmonic spectrum, by frozen waves, found no imaginary mode at its own wavevectors."]}, "run_times": {"this_property": ["Drawing of randomly displaced supercells: 2 s on 4 vCPUs (AMD EPYC).", "r²SCAN+U single point, 70 runs (spin-polarised): from 16 s (54 atoms, 12 k-points) to 1.9 min (90 atoms, 3×3×3 k-mesh) on 16 vCPUs (AMD EPYC), summing to 41 min.", "PBEsol+U single point, 2 runs (18 atoms, spin-polarised): 9 s (75 k-points) and 23 s (192 k-points) on 4 vCPUs (AMD EPYC).", "PBEsol+U relaxation (18 atoms, 75 k-points, spin-polarised, 5 steps): 22 s on 4 vCPUs (AMD EPYC).", "PBEsol+U single point with band energies (18 atoms, 192 k-points, bands at 59 k-points, spin-polarised): 16 s on 16 vCPUs (AMD EPYC).", "PBEsol+U single point with band energies (18 atoms, 192 k-points, bands at 31 k-points, spin-polarised): 37 s on 4 vCPUs (AMD EPYC).", "PBEsol+U DFPT permittivity and Born charges with their ground state (18 atoms, 128 k-points, further k-points of its own for the field's response, spin-polarised): 52 s on 16 vCPUs (AMD EPYC).", "phono3py and FourPhonon, phonon Boltzmann transport with three-phonon scattering and randomly sampled four-phonon processes, after a fit of force constants to given forces (18 atoms, 405 three-phonon q-points): 2.9 min on 16 vCPUs (Intel Xeon).", "Together these used 12 vCPU-hours."]}}